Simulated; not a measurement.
{"formula": "C11H13NO", "space_group": "P2_1", "property": "spin–orbit splittings at the band edges", "method": {"name": "r²SCAN with spin–orbit coupling", "program": "dft", "known_error": "In our tests on 11 semiconductors with no atom heavier than tellurium, r²SCAN's split-off energies were typically 5% under the measured ones (in Carrier and Wei, arXiv:cond-mat/0403409), while its gaps are usually too narrow, and its spin splittings have had only one test against measurement (Sakano et al., arXiv:1205.3005)."}, "notes": ["The bands, and so the gap, were made self-consistent with spin–orbit coupling, with no atom moved.", "Coordinates of k are in the reciprocal axes of the conventional cell.", "The remaining notes are on the crystal's structure and ground state.", "In a crystal of molecules, the gap in r²SCAN+rVV10 was typically 35 to 45% narrower than by G₀W₀ in our tests."], "values": {"r²SCAN_gap_without_the_coupling_eV": 3.96, "r²SCAN_gap_with_the_coupling_eV": 3.96, "valence_top_at": "near k = (0.5, 0.37, −0.5)", "conduction_bottom_at": "zone-boundary point k = (0, 0, 0.5)", "valence_spin_splitting_meV": 0, "conduction_spin_splitting_meV": 0, "conduction_spin_splitting_coefficient_α_eV_Å": "under 0.05"}, "structure": {"cell": {"a": 7.382, "b": 5.068, "c": 12.224, "beta": 102.31}, "sites": [["C", "2a", 0.0026, 0, 0.2302], ["C", "2a", 0.006, 0.154, 0.1364], ["C", "2a", 0.1399, 0.8138, 0.2668], ["C", "2a", 0.1474, 0.1173, 0.0791], ["C", "2a", 0.278, 0.0791, 0.5719], ["C", "2a", 0.2858, 0.778, 0.2113], ["C", "2a", 0.2854, 0.9311, 0.1161], ["C", "2a", 0.4224, 0.0385, 0.8188], ["C", "2a", 0.4098, 0.3746, 0.3317], ["C", "2a", 0.4415, 0.5916, 0.2547], ["C", "2a", 0.4809, 0.1076, 0.6171], ["H", "2a", 0.0994, 0.8019, 0.8916], ["H", "2a", 0.0467, 0.3019, 0.5057], ["H", "2a", 0.106, 0.5273, 0.7234], ["H", "2a", 0.1341, 0.6992, 0.3409], ["H", "2a", 0.1502, 0.2356, 0.0054], ["H", "2a", 0.2476, 0.4814, 0.5537], ["H", "2a", 0.272, 0.3443, 0.3461], ["H", "2a", 0.3175, 0.8978, 0.7785], ["H", "2a", 0.3505, 0.2172, 0.8363], ["H", "2a", 0.3953, 0.9076, 0.0707], ["H", "2a", 0.4513, 0.754, 0.4252], ["H", "2a", 0.4946, 0.9538, 0.8985], ["H", "2a", 0.4889, 0.1959, 0.3283], ["O", "2a", 0.2005, 0.8591, 0.5634], ["N", "2a", 0.1854, 0.3021, 0.5413]], "relaxed_in": "r²SCAN+rVV10", "starting_structure": "a measured one from the Crystallography Open Database"}, "ground_state": {"method": "r²SCAN+rVV10", "program": "dft", "energy_above_hull_meV_per_atom": 142, "magnetic_order": "none"}, "notes_on_the_results": {"notes": ["Without the coupling, neither edge is a threefold level that lies clear of the other bands, so no split-off energy is given.", "Spins at the valence edge: the band's two branches lie within 1 meV of each other. The edge lies 0.155 Å⁻¹ from the zone-boundary point k = (0.5, 0.5, −0.5), where time reversal makes them meet, and 26 meV higher than the band there. That is more than the splitting, so the edge has been moved by something else, and no linear coefficient describes it.", "Spins at the conduction edge: the band's two branches lie within 1 meV of each other. Near the zone-boundary point k = (0, 0, 0.5) they have no splitting that is linear in k, or one with a coefficient under 0.05 eV Å."]}, "run_times": {"this_property": ["r²SCAN single point, 2 runs (52 atoms): 6 s (24 k-points) and 38 s (100 k-points) on 16 vCPUs (Intel Xeon).", "r²SCAN single point with band energies, 3 runs (52 atoms, 24 k-points): from 24 s (bands at 11 k-points) to 47 s (bands at 77 k-points) on 16 vCPUs (Intel Xeon), summing to 96 s.", "r²SCAN+SOC single point with band energies (52 atoms, 24 k-points, with a search for the band edges over many further k-points): 2.5 min on 16 vCPUs (Intel Xeon).", "Together these used 77 vCPU-minutes."]}}